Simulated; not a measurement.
{"formula": "C8H5NO4", "space_group": "Pna2_1", "property": "refractive index and optical absorption", "method": {"name": "r²SCAN+rVV10 by independent particles, moved to HSE06's gap, without excitons, local fields, phonons or spin–orbit coupling", "program": "dft", "known_error": "In our tests on three crystals of molecules or rare-gas atoms the refractive index was 6 to 9% too high, partly because their relaxed cells are denser than the measured ones."}, "notes": ["Local fields, which are strong in a molecule or a molecular ion, would lower the index most along its bonds, and can halve the birefringence, though they hardly changed a carbonate's.", "The onsets rest on HSE06's gap, which is too narrow in such crystals, and leave out excitons, which lower a real edge and so take back much of that error, or reverse it. In our two tests, that gap lay 0.3 and 0.4 eV above the measured edge of absorption.", "Coordinates of k are in the reciprocal axes of the conventional cell.", "The remaining notes are on the crystal's structure and ground state.", "In a crystal of molecules, the gap in r²SCAN+rVV10 was typically 35 to 45% narrower than by G₀W₀ in our tests."], "structure": {"cell": {"a": 9.132, "b": 13.096, "c": 5.939}, "sites": [["C", "4a", 0.0587, 0.1824, 0], ["C", "4a", 0.0528, 0.2823, 0.0779], ["C", "4a", 0.1165, 0.3138, 0.2801], ["C", "4a", 0.1281, 0.1136, 0.1401], ["C", "4a", 0.1436, 0.0028, 0.114], ["C", "4a", 0.1892, 0.1419, 0.3454], ["C", "4a", 0.187, 0.243, 0.4159], ["C", "4a", 0.2546, 0.5476, 0.9556], ["H", "4a", -0.0077, 0.8397, 0.3429], ["H", "4a", 0.1099, 0.3932, 0.3296], ["H", "4a", 0.1366, 0.5482, 0.9811], ["H", "4a", 0.1919, 0.0307, 0.6161], ["H", "4a", 0.2624, 0.7672, 0.0717], ["O", "4a", 0.0496, 0.5583, 0.5239], ["O", "4a", 0.0744, 0.671, 0.26], ["O", "4a", 0.1055, 0.9479, 0.9611], ["O", "4a", 0.2111, 0.9659, 0.3002], ["N", "4a", 0.0282, 0.6438, 0.4443]], "relaxed_in": "r²SCAN+rVV10", "starting_structure": "a measured one from the Crystallography Open Database"}, "values": {"refractive_index_at_long_wavelengths": 1.82, "electronic_permittivity": 3.3, "refractive_index_at_589_nm": 1.88, "refractive_index_at_589_nm_by_polarisation": {"along a": 1.65, "along b": 2.04, "along c": 1.94}, "birefringence_at_long_wavelengths": 0.342, "birefringence_at_589_nm": 0.392, "abbe_number": 16, "onset_of_direct_absorption_at_1_per_μm_eV": 3.95, "onset_above_band_gap_eV": 0.06, "onset_of_direct_absorption_at_10_per_μm_eV": 4.05, "direct_absorption_at_589_nm_per_μm": 0, "efficiency_of_an_ideal_solar_cell_0.5_μm_thick_by_direct_absorption_percent": 0.0}, "ground_state": {"method": "r²SCAN+rVV10", "program": "dft", "energy_above_hull_meV_per_atom": 405, "magnetic_order": "none"}, "notes_on_the_results": {"notes": ["Every transition is moved up by 0.93 eV, which makes the least direct gap 3.95 eV, as in HSE06. The band gap in HSE06 is 3.89 eV, and without phonons nothing is absorbed between the two.", "The transition across r²SCAN+rVV10's least direct gap, at the zone-boundary point k = (0, 0.5, 0.5), is weak: its Kane energy 2|p|²/m is 0.05 eV, as a mean over polarisations (0.07 along a, 0.07 along b and 0.00 along c). Several states lie at each end, and the Kane energy is summed over those at one end. The first transition at that point whose mean Kane energy is 1 eV or more lies 0.14 eV higher.", "The polarisations' onsets lie close together: their spread, from where one reaches 1 per μm to where all do, is 0.02 eV.", "Up to 11 eV, the mean ε₂, smoothed by 0.1 eV, has 5 peaks, of which the lowest in energy and the most prominent are 5.0 at 4.2 eV, 8.3 at 5.7 eV, 2.6 at 6.9 eV and 1.7 at 9.2 eV.", "The remaining notes are on the crystal's structure and ground state.", "Its volume ends 8% smaller than in the measured structure from which it began. The calculation leaves out thermal and zero-point expansion."]}, "run_times": {"this_property": ["HSE06 single point with band energies (72 atoms, 18 k-points, bands at 7 k-points): 74 s on 32 vCPUs (Intel Xeon).", "r²SCAN+rVV10 single point with independent-particle optics (72 atoms, 45 k-points, 305 bands, k·p interpolation between the k-points): 2.2 min on 16 vCPUs (Intel Xeon).", "r²SCAN+rVV10 single point with independent-particle optics (72 atoms, 45 k-points, 1 k-point for the optics, 101 empty bands): 94 s on 16 vCPUs (Intel Xeon).", "Together these used 1.7 vCPU-hours."]}}